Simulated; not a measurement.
{"formula": "KYCu2P2", "space_group": "P-3m1", "property": "optical response and colour of a metal", "method": {"name": "r²SCAN", "program": "our DFT code", "known_error": "In our tests on 21 metals, its reflectance near 633 nm missed the measured one by 4 percentage points in the median, but by 19 to 28 in copper, TiN and AuAl₂, and in an earlier test by 38 in VN."}, "notes": ["The spectrum is that of independent particles, without local fields or spin–orbit coupling. The free electrons' damping isn't calculated, but taken as 0.1 eV. The transitions between bands are smeared by 0.1 eV, and their lifetimes, which would smooth peaks and dips, are left out.", "A reflectance is a flat surface's at normal incidence, and the colour is that of its mirror reflection in daylight. They and ε are means over polarisations. The film is free-standing and has that mean ε, and the sunlight is AM1.5G. The sphere is far smaller than the wavelength, and a value for a range is a mean over photon energy. The dip is the lowest clear local minimum from 390 to 750 nm, and its place is only rough.", "r²SCAN puts the filled d bands of Cu too high, so any transitions from them begin too low, in a true metal by some tenths of an eV.", "The lowest plasmon is taken as the first energy at which ε₁ rises through zero with an ε₂ under 2, or under 5 if that zero is sharp. The strongest peak of energy loss can lie far higher."], "structure": {"cell": {"a": 3.998, "c": 8.698}, "sites": [["K", "1a", 0, 0, 0], ["Y", "1b", 0, 0, 0.5], ["Cu", "2d", "1/3", "2/3", 0.2835], ["P", "2d", "1/3", "2/3", 0.7073]], "relaxed_in": "r²SCAN", "starting_structure": "a calculated one from the Alexandria database"}, "values": {"unscreened_plasma_energy_of_free_electrons_eV": 1.9, "least_unscreened_plasma_energy_over_polarisations_eV": 0.18, "polarisation_of_plasmon_and_onset": "across c", "lowest_plasmon_eV": 0.68, "interband_onset_eV": null, "width_of_clear_window_above_plasmon_eV": 0.82, "reflectance_percent": {"450 nm": 30, "550 nm": 43, "633 nm": 44, "650 nm": 44}, "permittivity_at_633_nm": {"ε1": 13, "ε2": 16}, "dip_in_reflectance": {"wavelength_nm": 460, "reflectance_percent": 30}, "interband_ε2": {"0.5 eV": 0.08, "0.75 eV": 0.46, "1 eV": 0.7, "1.25 eV": 0.02, "1.5 eV": 0.88, "2 eV": 16, "3 eV": 8.1, "5 eV": 6.4}, "colour_CIELAB": {"L*": 71, "a*": -2, "b*": 14, "C*": 14}, "sunlight_absorbed_by_an_opaque_piece_percent": 64, "daylight_through_a_10_nm_film_percent": 33, "width_of_hyperbolic_range_eV": 0.33, "absorption_of_a_small_sphere_in_water_um2_per_um3": {"400 to 700 nm": 12, "700 to 1350 nm": 0.72}, "mean_interband_ε2_from_800_to_2500_nm": 0.38}, "ground_state": {"method": "r²SCAN", "program": "our DFT code", "energy_above_hull_meV_per_atom": 0, "magnetic_order": "none"}, "repeats": [{"of": "a metal's optical spectrum", "report": ["Where the record gives no value, any figure that this repeat has for it isn't a value either.", "Optical spectrum by independent particles, in VASP with r²SCAN, on the structure that r²SCAN relaxed in our DFT code, without local fields or spin–orbit coupling. It takes from our DFT code what the highest bands add to ε₁. The free electrons' damping isn't calculated, but taken as 0.1 eV. VASP smears the transitions by 0.22 eV, against 0.1 in our DFT code, so more of the lowest ones' absorption can show at 0.5 eV.", "The free electrons' plasma energy is 2.05 eV (2.5 across c and 0.2 along c). The plasmon is given for light polarised across c, where the crystal conducts best. With the other transitions, the lowest plasmon lies at 0.74 eV, where that polarisation's ε₁ rises through zero and ε₂, with the free electrons' part, is 1.8. By axis, the lowest plasmons are: 0.74 eV across c and none under 8 eV along c.", "The transitions between bands give a mean ε₂ of 1.9 at 0.5 eV, 0.54 at 1 eV, 14 at 2 eV, 8.3 at 3 eV and 6.4 at 5 eV. Up to 8 eV, it has peaks of 15 at 2.1 eV and 12 at 3.4 eV. For light polarised across c, their ε₂ is already over 1 at 0.3 eV, the lowest energy that is looked at, so no onset is given. But it falls under 1 higher up. Counting only energies below 5 eV, it stays there longest from 0.61 eV, and that stretch ends at 1.39 eV. It stays under 1 from the plasmon up to 1.39 eV, which is a clear window of 0.65 eV.", "At 633 nm (1.96 eV) the mean ε is 14 + 14i, which carries no surface plasmon at this wavelength, so that the quality −ε₁/ε₂ counts as 0, and a flat surface reflects 43%, as a mean over polarisations. By axis, ε is 14 + 18i across c and 12 + 5.7i along c. By axis it reflects 47% across c and 34% along c, a contrast of 14 points by the unrounded values.", "It reflects 31% at 450 nm, 42% at 550 nm and 42% at 650 nm, with a dip to 31% at 446 nm. In daylight that is a lightness L* of 70, with a* = −2 (red is positive and green negative) and b* = 12 (yellow is positive and blue negative), for a chroma of 12.", "An opaque piece absorbs 65% of sunlight (AM1.5G), and a free film 10 nm thick, with its ε averaged over directions, would pass 33% of daylight.", "A sphere of it in water, far smaller than the wavelength, has a cross-section for absorption, in μm² for each μm³, of 12 from 400 to 700 nm and 1.0 from 700 to 1350 nm, as means over photon energy. Between 0.5 and 5 eV its most prominent peak is at 0.67 eV, where it is 18 and ε is −2.9 + 2.6i for the polarisation that absorbs most. By 5 eV it has risen further, to 53. The sphere's plasmon needs ε₁ near −3.5 and a small ε₂.", "From 800 to 2500 nm the transitions between bands give a mean ε₂ of 0.84. Within that range their ε₂ is 1.9 at 0.5 eV, 0.67 at 0.75 eV, 0.54 at 1 eV, 0.28 at 1.25 eV and 2.3 at 1.5 eV.", "From 0.3 eV, the lowest energy that is looked at, to 0.67 eV it is hyperbolic: ε₁ is negative for one polarisation and positive for another, and in both larger in size than ε₂. The loss matters least at 0.50 eV, where ε is −15 + 7.5i across c and 10 + 0.40i along c. Its upper end is set by the negative ε₁, and just beyond it ε is −2.4 + 2.4i across c.", "These values are from the mean of the spectra on several k-meshes, whose plasma energies are 2.0, 2.1 and 2.1 eV."]}], "notes_on_the_results": {"notes": ["The free electrons' plasma energy is 1.90 eV (2.3 across c and 0.2 along c). The plasmon is given for light polarised across c, where the crystal conducts best. With the transitions between bands, the lowest plasmon lies at 0.68 eV, where that polarisation's ε₁ rises through zero and ε₂, with the free electrons' part, is 1.7. By axis, the lowest plasmons are: 0.68 eV across c and none under 8 eV (a zero at 6.69 eV is too damped) along c.", "Up to 8 eV, the mean ε₂ of the transitions between bands has local peaks of 0.88 at 0.9 eV, 16 at 2.0 eV and 13 at 3.4 eV. For light polarised across c, the ε₂ of the transitions between bands is already over 1 at 0.3 eV, the lowest energy that is looked at, so no onset is given. But it falls under 1 higher up. Counting only energies below 5 eV, it stays there longest from 0.44 eV, and that stretch ends at 1.50 eV. It stays under 1 from the plasmon up to 1.50 eV, which is a clear window of 0.82 eV.", "At 633 nm, by axis, ε is 14 + 21i across c and 12 + 5.8i along c. Depending on the polarisation, it reflects 49% across c and 34% along c, a contrast of 16 points by the unrounded values.", "Between 0.5 and 5 eV, a small sphere of it in water absorbs with its most prominent peak at 0.61 eV, where its cross-section for each volume is 19 μm² per μm³ and ε is −3.5 + 2.3i for the polarisation that absorbs most. By 5 eV that cross-section has risen further, to 54. The sphere's plasmon needs ε₁ near −3.5 and a small ε₂.", "From 0.3 eV, the lowest energy that is looked at, to 0.63 eV the crystal is hyperbolic: ε₁ is negative for one polarisation and positive for another, and in both larger in size than ε₂. The loss matters least at 0.45 eV, where ε is −18 + 6.2i across c and 9.9 + 0.04i along c. Its upper end is set by the negative ε₁, and just beyond it ε is −1.9 + 2.0i across c."]}, "run_times": {"this_property": ["Our DFT code, r²SCAN single point with independent-particle optics (6 atoms, 605 k-points, 76 bands, k·p interpolation between the k-points): 49 s on 4 vCPUs (Intel Xeon)."]}}